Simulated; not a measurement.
{"formula": "Li2ZnH4", "space_group": "Pnma", "property": "electric field gradients and quadrupole couplings", "method": {"name": "r²SCAN", "program": "dft", "known_error": "In our tests on 74 crystals, 83 quadrupole couplings of various elements lay typically 10% from the measured ones, and within 25% four times in five, though small ones can be far off."}, "notes": ["The gradients are for atoms at rest. Vzz is the tensor's principal value of largest size. A coupling is the size of eQVzz/h, for the isotope's tabulated quadrupole moment Q (Stone, IAEA, INDC(NDS)-0833, 2021). A site's number counts its element's sites in the structure's order.", "Our tests had no ²H.", "The remaining notes are on the crystal's structure and ground state.", "The gap in r²SCAN is typically 20 to 30% too narrow, by our tests."], "values": {"sites": {"Li1": {"Vzz_1e21_V_per_m2": -0.07, "asymmetry": 0.39, "isotope": "7Li", "quadrupole_coupling_size_MHz": 0.068, "highest_NQR_line_MHz": 0.035}, "Li2": {"Vzz_1e21_V_per_m2": 0.033, "asymmetry": 0.7, "isotope": "7Li", "quadrupole_coupling_size_MHz": 0.032, "highest_NQR_line_MHz": 0.017}, "Zn": {"Vzz_1e21_V_per_m2": -3.47, "asymmetry": 0.79, "Vzz_axis": "along c (towards a neighbouring H)", "isotope": "67Zn", "quadrupole_coupling_size_MHz": 10.2, "highest_NQR_line_MHz": 2.8}, "H1": {"Vzz_1e21_V_per_m2": 0.48, "asymmetry": 0.3, "isotope": "2H", "quadrupole_coupling_size_MHz": 0.033, "highest_NQR_line_MHz": 0.027}, "H2": {"Vzz_1e21_V_per_m2": 0.82, "asymmetry": 0.0, "isotope": "2H", "quadrupole_coupling_size_MHz": 0.056, "highest_NQR_line_MHz": 0.042}, "H3": {"Vzz_1e21_V_per_m2": 0.6, "asymmetry": 0.17, "isotope": "2H", "quadrupole_coupling_size_MHz": 0.041, "highest_NQR_line_MHz": 0.033}}}, "structure": {"cell": {"a": 9.915, "b": 5.861, "c": 4.588}, "sites": [["Li", "4a", 0, 0, 0], ["Li", "4c", 0.2171, 0.25, 0.491], ["Zn", "4c", 0.4043, 0.25, 0.9261], ["H", "4c", 0.0554, 0.25, 0.7378], ["H", "4c", 0.4065, 0.25, 0.2756], ["H", "8d", 0.1654, 0.5278, 0.2636]], "relaxed_in": "r²SCAN", "starting_structure": "a guess, made by putting other elements into another crystal's structure, and relaxing or resizing it with learned potentials"}, "ground_state": {"method": "r²SCAN", "program": "dft", "energy_above_hull_meV_per_atom": 0, "magnetic_order": "none"}, "run_times": {"this_property": ["r²SCAN single point with electric field gradients (28 atoms, 144 k-points): 7 s on 16 vCPUs (Intel Xeon)."]}}